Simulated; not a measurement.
{"property": "capture of carriers at a defect's level", "host": "Hf₀.₅Zr₀.₅O₂ in hafnia's polar orthorhombic form, with Hf and Zr in alternate (001) planes", "formula": "HfZrO4", "space_group": "Pc", "defect": "Al on a site of Hf next to N on a site of O", "symbol": "Al_Hf–N_O", "level": "(+1/0)", "lies_on": "site 2 of O's 4 kinds (2 Hf and 1 Zr at a mean 2.11 Å in the crystal)", "method": "Every value is calculated by DFT, and not measured, in our plane-wave PAW DFT code. Each is under its method's name: the screened hybrid HSE06; DD-r²SCAN, which is r²SCAN with a share of 1/ε∞ = 0.205 of unscreened exact exchange; the middle-range hybrid HISS; or plain r²SCAN, whose gap is too narrow. The cell has 144 sites, on r²SCAN's lattice, with one mean-value k-point and smooth cutoffs centred on 510 eV (HSE06 and HISS) and 540 eV (DD-r²SCAN and r²SCAN). Each charge's start came from a search of many sites, shapes and spins in r²SCAN and HSE06, on an earlier build. HSE06 relaxed those starts. To find two states that a downhill path joins, one charge's structure is then given the other charge and relaxed. Each method relaxed both states at those spins, and followed each along the line through the minima, with closed shells kept unpolarised. Lower electronic states were searched for at both minima's structures, and not at the other points. The points take a looser SCF tolerance than the default, which moved a test's energy by under 0.2 meV. Where the carrier leaves its orbital on the defect, the difference of the two curves is extended as a straight line. Levels have Kumagai and Oba's correction (Phys. Rev. B 89, 195205), and count from that method's own band edges. The ions beyond the cell are added, as a second vibration that a point charge displaces, to the relaxation energies, Huang–Rhys factors, light, barriers and cross-sections. Cross-sections follow Alkauskas, Yan and Van de Walle (Phys. Rev. B 90, 075202), on each method's anharmonic curves. All take HSE06's electron–phonon coupling with the bands within 26 meV of the edge, uncorrected for the cell's charge, and a point charge's Sommerfeld factor at HSE06's harmonic mean mass. That analysis is by our own code. There is no spin–orbit coupling, dispersion term, vibrational entropy or narrowing of the gap by vibrations.", "lab_check": {"result": "This kind missed most of the marks that were set before it was compared with measurements. Only its levels passed. The figures are HSE06's, mostly for Si, Ge and GaN, and no gate oxide or silicon nitride was checked.", "levels": "Passed in HSE06 and DD-r²SCAN, and missed in the other two. 55 of 57 were found, and missed by 0.13 eV on average (10% of the gap), and by up to 0.67. DD-r²SCAN's missed by 0.13, HISS's by 0.18 and r²SCAN's by 0.28. Differences within a host missed by 0.14 eV, which is 90% of their mean size, though those over 0.2 eV had the right sign in 93% of pairs. The only three in oxides (Ga₂O₃ and ZnO) were all about 0.4 eV too shallow (34 to 71% of their depth). HSE06's gaps of GaN and AlN are 8% too narrow, and the other hybrids' 5 to 16% too wide. Oxides' gaps may be further off.", "relaxation_energies": "Missed. 20 were too large by 0.17 eV on average (53% of the measured mean), as an offset and not a factor, and the other hybrids' were larger still. In GaN about 0.07 eV of that comes from how the measured ones are defined. Changes within a host were good to 28%, and those over 0.1 eV had the right sign in 96% of pairs. Ten phonon energies were 37% too low, largely as they leave out the ions beyond the cell.", "light": "Missed. All 16 energies were too low, by 0.45 eV on average (17%; DD-r²SCAN's missed by 12% and HISS's by 11%) and by up to 1.3 in ZnO, though changes over 0.2 eV within a host all had the right sign. Ten widths in GaN were within 11% on average, but their order was unreliable.", "cross_sections": "Missed badly. 30 of 44 got a value. The 16 that release under three times their relaxation energy were off by a median factor of 10, and by up to 10⁵. The other 14 were off by a median factor of about 6,000, and by up to 10¹⁰ or more, nearly all too low, as were all 7 at attractive centres.", "barriers": "Missed. The cross-sections' own had a value for only 11, which missed by 0.02 eV on average, or as much as their size. Of the 16 classical barriers on the curves, 8 were under 0.1 eV, and the rest were 0.12 to 2.3 eV. So a high barrier or a small cross-section here doesn't show that the real capture is slow."}, "known_error": "A random sample, of 69 levels of 25 defects, was repeated in HSE06 in a cell about twice as large, at one k-point. In gaps over 2 eV the levels moved by 0.3% of the gap on average, the relaxation energies by 1.5% of their mean and the barriers by 5% of theirs. In narrower gaps those were 1.3%, 7% and 27%, the last mostly in a few cases. Cross-sections typically moved under twofold, but at worst by over 10⁵ (in Ge). By the later, fuller set of those repeats, about one in nine distances between the minima, and one in seven Huang–Rhys factors, moved by 10% or more. Searching 26 crossings in all coordinates changed their barriers by about 20% of their mean, and lowered 5 by over 0.1 eV. In a small cell, VASP's HSE06 repeated 172 sums of the two relaxation energies to 0.3% of their mean in the wider gaps, and to 0.5% in the narrower. In one more it ended in another electronic state, and was 55% higher. A barrier that rests on an extended curve is rough. Searching 61 defects again, with three times the random moves, found a lower state at 7 of their 183 stable charges (4%).", "definitions": "Q is the mass-weighted distance along the straight line from the higher charge's minimum (x = 0) to the lower's (x = 1). A charge's relaxation energy is its energy at the other's structure above its own minimum. Its phonon energy is from the cell's curvature along Q about that minimum, and its Huang–Rhys factor counts the phonons in its relaxation. A barrier on the curves is the least classical energy at which the two states meet, with the carrier at its band's edge. Tunnelling or a crossing off the line can make a real activation energy far lower, and a repulsive centre's field adds to it. Marcus's is (released − λ)²/4λ, for the mean relaxation energy λ, where the two are within twofold. A capture is inverted if it releases more than the final charge's relaxation energy. Light's energies are vertical ones, between the level and that band's edge. They're given where they lie in the gap and both charges keep the carrier on the defect, and don't show that it glows. A width is at half height, for a Gaussian. It takes one vibration along the line for all those in the cell, and so is narrower than they would give wherever soft and stiff ones both take part. A cross-section is for direct capture by many phonons alone, into one final structure, and is the coefficient over √(3kT/m), with the density-of-states mass. It leaves out capture through excited or hydrogen-like states, other vibrations, Auger capture and light, so a real one can be far larger. The carrier is taken to be in its band, though many oxides trap holes by themselves. A host's atom between the sites, with an empty site beside it, has sometimes just swung aside by about 1 Å, with its bonds whole. A small v is a vacancy.", "notes_with_values_in_HSE06_unless_they_name_another_method": ["In this host HSE06 traps a hole with no defect, about 0.35 eV from its band's edge. So a defect binds one only by as much as its level is deeper than that.", "Some of these results are doubtful; see the notes after them."], "band_gap_eV": {"HSE06": 5.62, "DD-r²SCAN": 6.33, "HISS": 6.49, "r²SCAN": 4.47}, "level_above_valence_band_eV": {"HSE06": 2.07, "DD-r²SCAN": 2.47, "HISS": 2.72, "r²SCAN": 1.28}, "distance_between_the_minima_u½Å": {"HSE06": 2.95, "DD-r²SCAN": 2.97, "HISS": 2.98, "r²SCAN": 2.89}, "longest_move_of_an_atom_Å": {"HSE06": 0.17, "DD-r²SCAN": 0.17, "HISS": 0.17, "r²SCAN": 0.17}, "part_of_each_relaxation_energy_from_ions_beyond_the_cell_eV": 0.29, "states": [{"charge": 1, "net_spin_μB": 1, "structure_in_HSE06": "One O lies between the sites, with 1 N at 1.38 Å, 1 Al at 1.90 Å, 1 Zr at 2.39 Å and 6 O at 2.63 to 3.05 Å. One Al lies 0.49 Å from a 7-fold site of Hf, with 5 O at 1.80 to 1.97 Å. One N lies 0.43 Å from a 3-fold site of O, with 1 O at 1.38 Å, 1 Hf at 2.21 Å and 2 Zr at 2.28 to 2.82 Å. A 3-fold site of O is empty, 1.05 Å from the O, 2.47 Å from the Al and 2.37 Å from the N.", "relaxation_energy_eV": {"HSE06": 1.44, "DD-r²SCAN": 1.5, "HISS": 1.58, "r²SCAN": 1.26}, "phonon_energy_meV": {"HSE06": 34, "DD-r²SCAN": 35, "HISS": 35, "r²SCAN": 34}, "Huang_Rhys_factor": {"HSE06": 37.0, "DD-r²SCAN": 38.0, "HISS": 40.0, "r²SCAN": 32.0}}, {"charge": 0, "net_spin_μB": 0, "structure_in_HSE06": "One Al lies 0.43 Å from a 7-fold site of Hf, with 5 O at 1.86 to 2.01 Å and 1 N at 2.10 Å. One N lies 0.38 Å from a 3-fold site of O, with 1 O at 1.51 Å, 1 Al at 2.10 Å, 1 Hf at 2.13 Å and 2 Zr at 2.20 to 2.83 Å. Those two atoms are 2.10 Å apart. Of the host's other atoms, these have drawn apart: O–Hf from 2.14 to 3.16 Å.", "relaxation_energy_eV": {"HSE06": 1.36, "DD-r²SCAN": 1.4, "HISS": 1.44, "r²SCAN": 1.28}, "phonon_energy_meV": {"HSE06": 33, "DD-r²SCAN": 34, "HISS": 34, "r²SCAN": 33}, "Huang_Rhys_factor": {"HSE06": 36.0, "DD-r²SCAN": 36.0, "HISS": 37.0, "r²SCAN": 34.0}}], "electron_capture": {"reaction": "Al_Hf–N_O(+1) + e⁻ → Al_Hf–N_O(0)", "centre": "attractive", "energy_released_eV": {"HSE06": 3.55, "DD-r²SCAN": 3.86, "HISS": 3.77, "r²SCAN": 3.19}, "Marcus's_barrier_eV": {"HSE06": 0.83, "DD-r²SCAN": 1.0, "HISS": 0.84, "r²SCAN": 0.72}, "emitted_light_eV": {"HSE06": 2.2, "DD-r²SCAN": 2.46, "HISS": 2.33, "r²SCAN": 1.9}, "its_width_at_0_K_eV": {"HSE06": 0.55, "DD-r²SCAN": 0.56, "HISS": 0.57, "r²SCAN": 0.53}, "absorbed_light_that_frees_the_carrier_eV": {"HSE06": 4.99, "DD-r²SCAN": 5.36, "HISS": 5.36, "r²SCAN": 4.44}, "doubts_on_the_cross_section": "An attractive centre often captures much faster through its hydrogen-like states.", "direct_multiphonon_cross_section_at_300_K_cm²": {"HSE06": 5.4e-24, "DD-r²SCAN": "under 1e-24", "HISS": 1.2e-24, "r²SCAN": 4.7e-22}, "in_HSE06": {"coupling_eV_per_u½Å": 0.022, "coupling_taken_at": "Al_Hf–N_O(0)", "Sommerfeld_factor_at_300_K": 9.2, "coefficient_at_300_K_cm³_per_s": 4.7e-17, "cross_section_cm²": {"150 K": "under 1e-24", "450 K": 1.2e-22}, "its_activation_energy_near_300_K_eV": 0.16}}, "hole_capture": {"reaction": "Al_Hf–N_O(0) + h⁺ → Al_Hf–N_O(+1)", "centre": "neutral", "energy_released_eV": {"HSE06": 2.07, "DD-r²SCAN": 2.47, "HISS": 2.72, "r²SCAN": 1.28}, "barrier_rests_on_an_extended_curve_in": "HSE06, DD-r²SCAN and HISS", "barrier_on_the_curves_eV": {"HSE06": 0.08, "r²SCAN": 0.0}, "Marcus's_barrier_eV": {"HSE06": 0.08, "DD-r²SCAN": 0.18, "HISS": 0.24, "r²SCAN": 0.0}, "emitted_light_eV": {"HSE06": 0.63, "DD-r²SCAN": 0.97, "HISS": 1.14}, "its_width_at_0_K_eV": {"DD-r²SCAN": 0.58, "HISS": 0.62}, "absorbed_light_that_frees_the_carrier_eV": {"HSE06": 3.42, "DD-r²SCAN": 3.87, "HISS": 4.16, "r²SCAN": 2.56}, "doubts_on_the_cross_section": "With the coupling at Al_Hf–N_O(0) instead, HSE06 gives 1.7e-16 cm². A value over 1.7e-14 cm² passes what s-wave scattering allows at 300 K, so it only shows that the capture is very fast.", "direct_multiphonon_cross_section_at_300_K_cm²": {"HSE06": 2.4e-15, "DD-r²SCAN": 2.2e-16, "HISS": 7.9e-17, "r²SCAN": 1.9e-14}, "its_range_among_the_hybrids_in_decades": 1.5, "in_HSE06": {"coupling_eV_per_u½Å": 0.026, "coupling_taken_at": "Al_Hf–N_O(+1)", "Sommerfeld_factor_at_300_K": 1.0, "coefficient_at_300_K_cm³_per_s": 1.8e-08, "cross_section_cm²": {"150 K": 2e-15, "450 K": 2.9e-15}, "its_activation_energy_near_300_K_eV": 0.01}}, "agreement_between_methods": {"the_level_lies": {"in the gap's lower half": "HSE06, DD-r²SCAN, HISS and r²SCAN"}, "the_lower_barrier_on_the_curves_is": {"the hole's": "HSE06, DD-r²SCAN, HISS and r²SCAN"}, "the_electron's_capture_is": {"inverted": "HSE06, DD-r²SCAN, HISS and r²SCAN"}, "the_hole's_capture_is": {"inverted": "HSE06, DD-r²SCAN, HISS and r²SCAN"}, "range_of_λ_among_the_hybrids_as_percent_of_its_mean": 8}, "atoms_in_HSE06": {"orbital_that_takes_the_carrier": "By Löwdin's projections at x = 0.5 and one k-point, which can make like atoms differ, it has 60% on N1 (mostly p) and 11% on O1 (mostly p), and 1% on the half of the atoms that is furthest from the defect.", "bonds_and_near_distances_that_change_most_Å_from_+1_to_0": ["Al1–N1 2.378 → 2.095", "Zr1–O1 2.394 → 2.244", "Zr2–O10 2.290 → 2.423", "O1–N1 1.376 → 1.507", "O9–Hf1 2.143 → 2.237", "Zr2–N1 2.282 → 2.202"], "columns": "atom | place at x = 0, in Å from the defect's middle | move to x = 1, in Å | moments at x = 0 and 1, in μB | Bader charges likewise", "nearest_atoms": ["O1 | -0.12 0.27 -0.27 | -0.15 0.06 -0.02 | 0.14 0.00 | -0.95 -1.04", "Al1 | -0.05 -1.26 0.87 | 0.11 0.12 -0.06 | 0.03 0.00 | 2.58 2.58", "O2 | -1.47 -2.00 1.69 | 0.06 0.03 -0.06 | 0.00 0.00 | -1.50 -1.48", "O3 | 1.10 -2.36 1.83 | 0.04 0.05 -0.02 | 0.00 0.00 | -1.48 -1.47", "O4 | 0.36 -0.05 2.29 | -0.01 0.02 0.07 | 0.01 0.00 | -1.45 -1.44", "O5 | 0.80 -2.21 -0.62 | -0.03 -0.10 -0.03 | 0.03 0.00 | -1.47 -1.47", "Hf1 | 2.51 1.84 0.54 | -0.08 -0.07 -0.04 | 0.03 0.00 | 2.75 2.74", "O6 | -1.76 2.80 -0.74 | -0.02 0.04 0.01 | 0.00 0.00 | -1.40 -1.40", "Zr1 | -0.43 1.73 -2.14 | 0.03 -0.04 0.07 | 0.02 0.00 | 2.73 2.74", "Zr2 | 2.08 -0.99 -2.09 | -0.05 0.04 0.10 | 0.01 0.00 | 2.71 2.70", "Hf2 | -2.96 1.77 0.60 | 0.01 0.00 -0.01 | 0.00 0.00 | 2.75 2.75", "O7 | 0.87 2.75 -0.79 | -0.03 0.07 0.01 | 0.04 0.00 | -1.37 -1.38", "O8 | -3.59 0.05 -0.23 | 0.00 0.00 0.00 | 0.00 0.00 | -1.38 -1.38", "O9 | 3.72 3.11 1.78 | -0.01 0.00 -0.01 | 0.00 0.00 | -1.38 -1.39", "O10 | 3.72 -2.00 -3.34 | 0.03 -0.02 0.00 | 0.00 0.00 | -1.38 -1.38"]}, "curves_in_HSE06": {"columns": "x | Q in u½Å | the cell's energy in eV above its own minimum, of Al_Hf–N_O(+1) | of Al_Hf–N_O(0). Brackets mark a point that the curve leaves out, as one charge's electrons are changing their state there or before it, and a dash one that wasn't obtained.", "points": ["-1.45 | -4.28 | 2.593 | 5.971", "-1.06 | -3.14 | 1.398 | 4.322", "-0.70 | -2.06 | 0.602 | 2.979", "0.00 | 0.00 | 0.000 | 1.070", "0.25 | 0.74 | 0.076 | 0.610", "0.50 | 1.48 | 0.299 | 0.275", "0.75 | 2.22 | 0.664 | 0.070", "1.00 | 2.95 | 1.154 | 0.000", "1.35 | 4.00 | (1.986) | 0.149", "1.70 | 5.04 | – | 0.617", "2.05 | 6.04 | – | 1.424", "2.38 | 7.04 | – | 2.633"]}, "host_crystal": {"primitive_cell_Å": ["0.0000 5.0511 0.0000", "-0.0077 0.0000 5.0781", "5.2654 0.0000 -0.0080"], "supercell_matrix": [[-2, 1, -1], [1, -2, -1], [-1, -2, 1]], "nearest_image_Å": 12.5, "means_over_directions_in_r²SCAN": {"optical_permittivity": 4.88, "static_permittivity": 23.6, "mean_longitudinal_optical_phonon_meV": 83}, "masses_of_one_band_and_valley_in_HSE06": {"electron": {"density_of_states": 1.8, "harmonic_mean": 1.8}, "hole": {"density_of_states": 2.5, "harmonic_mean": 1.7}}}, "notes_on_the_results": {"notes_with_values_in_HSE06_unless_they_name_another_method": ["This Al_Hf–N_O(+1) lies 0.42 eV above the lowest that was found at that charge, and so is metastable. The level between the two charges' lowest states is at 2.49 eV from the valence band's edge.", "Al_Hf–N_O(0) is never the lowest charge (a negative U), by at least 0.03 eV: +1 and -2 are equal at 2.45 eV from the valence band's edge, though their lowest states and its own aren't all on one kind of site."]}, "run_times": ["HSE06 relaxation and search for lower electronic states in our DFT code, 4 runs (144 atoms): 30 to 51 s each on one H100.", "HSE06 in our DFT code: both charges' relaxations, the points of both curves, and the searches for lower electronic states (144 atoms): 232 s on one H100.", "HSE06 relaxation of the perfect supercell, and band edges in the primitive cell, in our DFT code (144 atoms): 24 s on one H200.", "HSE06 electron–phonon couplings with the band edges in our DFT code (144 atoms): 154 s on one H100.", "DD-r²SCAN in our DFT code: both charges' relaxations, the points of both curves, and the searches for lower electronic states (144 atoms): 283 s on one H100.", "DD-r²SCAN relaxation of the perfect supercell, and band edges in the primitive cell, in our DFT code (144 atoms): 24 s on one H200.", "HISS in our DFT code: both charges' relaxations, the points of both curves, and the searches for lower electronic states (144 atoms): 364 s on one H100.", "HISS relaxation of the perfect supercell, and band edges in the primitive cell, in our DFT code (144 atoms): 34 s on one H200.", "r²SCAN in our DFT code: both charges' relaxations, the points of both curves, and the searches for lower electronic states (144 atoms): 1,142 s on 32 vCPUs (AMD EPYC 9755).", "r²SCAN relaxation of the perfect supercell, and band edges in the primitive cell, in our DFT code (144 atoms): 17 s on 32 vCPUs (AMD EPYC)."]}